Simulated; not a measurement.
{"formula": "La2PdIn2", "space_group": "C2/m", "property": "optical response and colour of a metal", "method": {"name": "r²SCAN", "program": "dft", "known_error": "In our tests on 21 metals, its reflectance near 633 nm missed the measured one by 4 percentage points in the median, but by 19 to 28 in copper, TiN and AuAl₂, and in an earlier test by 38 in VN."}, "notes": ["The spectrum is that of independent particles, without local fields or spin–orbit coupling. The free electrons' damping isn't calculated, but taken as 0.1 eV. The transitions between bands are smeared by 0.1 eV, and their lifetimes, which would smooth peaks and dips, are left out.", "A reflectance is a flat surface's at normal incidence, and the colour is that of its mirror reflection in daylight. They and ε are means over polarisations. The film is free-standing and has that mean ε, and the sunlight is AM1.5G. The sphere is far smaller than the wavelength, and a value for a range is a mean over photon energy.", "r²SCAN misplaces the f levels of La, so the transitions from or to them are unreliable.", "The lowest plasmon is taken as the first energy at which ε₁ rises through zero with an ε₂ under 2, or under 5 if that zero is sharp. The strongest peak of energy loss can lie far higher. Over 8 eV ε₁ often grazes zero, so the plasmon can be many eV wide, and another zero could have counted. Its energy hasn't been tested against measurement."], "caution": "The crystal's structure or ground state is in some doubt; see the notes after the results.", "structure": {"cell": {"a": 12.467, "b": 4.052, "c": 13.075, "beta": 118.54}, "sites": [["La", "4i", 0.0745, 0, 0.3538], ["La", "4i", 0.2073, 0, 0.1183], ["Pd", "4i", 0.2804, 0, 0.7056], ["In", "4i", 0.3792, 0, 0.4074], ["In", "4i", 0.4768, 0, 0.1076]], "relaxed_in": "r²SCAN", "starting_structure": "a calculated one from the Alexandria database"}, "values": {"unscreened_plasma_energy_of_free_electrons_eV": 2.77, "least_unscreened_plasma_energy_over_polarisations_eV": 1.66, "polarisation_of_plasmon_and_onset": "in the direction in which the crystal conducts best", "lowest_plasmon_eV": 11.34, "interband_onset_eV": null, "reflectance_percent": {"450 nm": 46, "550 nm": 51, "633 nm": 54, "650 nm": 54}, "permittivity_at_633_nm": {"ε1": -2.3, "ε2": 17}, "interband_ε2": {"0.5 eV": 52, "0.75 eV": 38, "1 eV": 34, "1.25 eV": 24, "1.5 eV": 19, "2 eV": 16, "3 eV": 8.9, "5 eV": 7.3}, "plasmonic_quality_−ε1/ε2_at_633_nm": 0.14, "colour_CIELAB": {"L*": 77, "a*": 0, "b*": 6, "C*": 6}, "sunlight_absorbed_by_an_opaque_piece_percent": 45, "daylight_through_a_10_nm_film_percent": 31, "width_of_hyperbolic_range_eV": 0.0, "absorption_of_a_small_sphere_in_water_um2_per_um3": {"400 to 700 nm": 21, "700 to 1350 nm": 6.3}, "mean_interband_ε2_from_800_to_2500_nm": 32}, "ground_state": {"method": "r²SCAN", "program": "dft", "energy_above_hull_meV_per_atom": 84, "magnetic_order": "none"}, "notes_on_the_results": {"notes": ["The free electrons' plasma energy is 2.77 eV (3.9 along b, 2.3 at 5° from c and 1.7 nearly perpendicular to the bc plane). The plasmon is given for light polarised in the direction in which the crystal conducts best. With the transitions between bands, the lowest plasmon lies at 11.34 eV, where that polarisation's ε₁ rises through zero and ε₂, with the free electrons' part, is 0.61.", "For light polarised in the direction in which the crystal conducts best, the ε₂ of the transitions between bands is already over 1 at 0.3 eV, the lowest energy that is looked at, so no onset is given. A clear window, in which it stays under 1 just above the plasmon, is looked for only where the plasmon lies under 5 eV.", "At 633 nm, by axis, ε is −6.9 + 19i along b, −1.3 + 16i at 11° from c and 1.2 + 16i at 40° from a. Depending on the polarisation, the reflectance runs from 49 to 61%, a contrast of 12 points.", "The absorption of a small sphere of it in water has no strong, clear peak between 0.5 and 5 eV, but rises to 70 μm² per μm³ by 5 eV. The sphere's plasmon needs ε₁ near −3.5 and a small ε₂.", "From 1.39 eV to 4.08 eV, ε₁ is negative for one polarisation and positive for another, and that is the widest of several such stretches. But to count as hyperbolic it has to be larger in size than ε₂ in both, and no such range is 0.05 eV wide. Within that stretch it comes nearest at 3.30 eV, where ε is −2.7 + 7.4i along b and 3.3 + 8.9i at 21° from a.", "The remaining notes are on the crystal's structure and ground state.", "Started from a learned potential's guess instead, DFT relaxes the crystal into another form, with space group C2/m and 27.85 Å³ per atom, which is 6 meV per atom lower, and which the energy above the hull doesn't count."]}, "run_times": {"this_property": ["r²SCAN single point with independent-particle optics (10 atoms, 240 k-points, 205 bands, k·p interpolation between the k-points): 74 s on 16 vCPUs (AMD EPYC)."]}}